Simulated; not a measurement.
{"formula": "Rb3SF", "space_group": "P4/mbm", "property": "orbital make-up of the electronic states", "method": {"name": "r²SCAN+rVV10, with Löwdin's projections of the states", "program": "our DFT code", "known_error": "In our tests on 61 crystals, our DFT code and VASP agreed within 0.05 eV on a centre and 1 point on a share nine times in ten, but another choice of orbitals often changes a share by 10 to 60% of itself, and typically moves a centre by 0.1 eV, or by 0.3 for an early metal's d and 0.7 for a metal's p."}, "notes": ["Our DFT code projects the states on free atoms' orbitals, made orthogonal by Löwdin's method, and our own script averages over energy, so counts and shares are approximate.", "A shell's centre is the mean energy of the middle 80% of its filled states, over all its element's atoms, and its marks are the means around their 10% and 90% points. Its count includes its share of the bonds, so a formally empty shell has one too.", "What a shell has below the lowest energy that is counted, as in the 2s bands of N, O and F, is left out, so its count can be short.", "Energies are from the valence-band top, and states are counted down to −12 eV, or −17 for Rb 4p. A shell may have gaps between its marks, so its centre is a mean and needn't be a level. Weight in a distant band can pull a mark far out, and the centre too.", "The shares of the highest filled and the lowest empty state are means over any states that are degenerate with them. Those within 0.3 eV can differ, since a flatter band nearby can outweigh that state.", "These states are calculated without spin–orbit coupling, which would split Rb 4p.", "The remaining notes are on the crystal's structure and ground state.", "The gap in r²SCAN+rVV10 is typically 20 to 30% too narrow, by our tests."], "caution": "Some of these results are doubtful; see the notes after them.", "structure": {"cell": {"a": 7.392, "c": 5.342}, "sites": [["Rb", "2a", 0, 0, 0], ["Rb", "4h", 0.1926, 0.6926, 0.5], ["S", "2d", 0, 0.5, 0], ["F", "2b", 0, 0, 0.5]], "relaxed_in": "r²SCAN+rVV10", "starting_structure": "a calculated one from the Alexandria database"}, "values": {"filled_shells": {"Rb 4p": {"electrons_per_atom": 6.0, "centre_eV": -10.92, "lower_mark_eV": -11.4, "upper_mark_eV": -10.5}, "S 3p": {"electrons_per_atom": 5.4, "centre_eV": -0.32, "lower_mark_eV": -0.6, "upper_mark_eV": -0.1}, "F 2p": {"electrons_per_atom": 5.9, "centre_eV": -4.18, "lower_mark_eV": -4.7, "upper_mark_eV": -3.9}}, "shares_within_0.3_eV_of_the_valence_band_top_percent": {"S 3p": 94, "the rest": 6}, "shares_within_0.3_eV_of_the_conduction_band_bottom_percent": {"S 3p": 3, "the rest": 97}, "shares_of_the_highest_filled_state_percent": {"S 3p": 97, "the rest": 3}, "shares_of_the_lowest_empty_state_percent": {"the rest": 100}}, "ground_state": {"method": "r²SCAN+rVV10", "program": "our DFT code", "energy_above_hull_meV_per_atom": 18, "magnetic_order": "none"}, "notes_on_the_results": {"notes": ["The highest energy at which Rb 4p holds most of the states is −10.49 eV, and the next band begins 0.55 eV above that.", "The rest of the states lies in shells that aren't named, such as most elements' outer s, or in no orbital, as between the atoms. At the conduction-band bottom it is so large that the named shells are a poor description. Most metals' empty p shells aren't projected on, so their neighbours' counts and shares take in part of that weight."]}, "run_times": {"this_property": ["Our DFT code, r²SCAN+rVV10 single point with density of states (10 atoms, 80 k-points, 704-point k-mesh for the density of states): 22 s on 16 vCPUs (Intel Xeon)."]}}